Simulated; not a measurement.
{"formula": "CoInGa2O6", "space_group": "C2/c", "property": "orbital make-up of the electronic states", "method": {"name": "r²SCAN+U (U = 2.3 eV on Co), with Löwdin's projections of the states", "program": "our DFT code", "known_error": "In our tests on eleven compounds of Cr to Ni, VASP's U, which acts on other orbitals than our DFT code's, gave the d states 1 to 9 points more of the valence edge, in one made the lowest empty state another band's, and moved the d states' centre up by up to 0.4 eV and the anion's p down by up to 0.6 in the five where those were compared, while another choice of orbitals often changes a share by 10 to 60% of itself."}, "notes": ["Our DFT code projects the states on free atoms' orbitals, made orthogonal by Löwdin's method, and our own script averages over energy, so counts and shares are approximate.", "A shell's centre is the mean energy of the middle 80% of its filled states, over all its element's atoms, and its marks are the means around their 10% and 90% points. Its count includes its share of the bonds, so a formally empty shell has one too.", "What a shell has below the lowest energy that is counted, as in the 2s bands of N, O and F, is left out, so its count can be short.", "Energies are from the valence-band top, and states are counted down to −12 eV, or −17 for In 5s and Ga 4s. A shell may have gaps between its marks, so its centre is a mean and needn't be a level. Weight in a distant band can pull a mark far out, and the centre too.", "The U lowers the filled states of the shell that it acts on and raises the empty ones, so these figures depend on its size.", "The shares of the highest filled and the lowest empty state are means over any states that are degenerate with them. Those within 0.3 eV can differ, since a flatter band nearby can outweigh that state.", "The rest of the states lies in shells that aren't named, such as most elements' outer s, or in no orbital, as between the atoms. Most metals' empty p shells aren't projected on, so their neighbours' counts and shares take in part of that weight.", "These states are calculated without spin–orbit coupling, which would split In 5p.", "The remaining notes are on the crystal's structure and ground state.", "In our tests on oxides, the gap in r²SCAN with a U missed measured ones by 0.5 eV on average, and was about as often too wide as too narrow.", "r²SCAN+U can choose the wrong magnetic order, or give one to a crystal that really has none."], "caution": "The crystal's structure or ground state is in some doubt; see the notes after the results.", "values": {"filled_shells": {"Co 3d": {"electrons_per_atom": 6.7, "centre_eV": -4.67, "lower_mark_eV": -6.7, "upper_mark_eV": -1.2}, "In 5s": {"electrons_per_atom": 0.5, "centre_eV": -4.96, "lower_mark_eV": -6.5, "upper_mark_eV": -3.2}, "In 5p": {"electrons_per_atom": 0.7, "centre_eV": -3.34, "lower_mark_eV": -5.5, "upper_mark_eV": -1.5}, "Ga 4s": {"electrons_per_atom": 0.5, "centre_eV": -5.59, "lower_mark_eV": -7.1, "upper_mark_eV": -3.4}, "Ga 4p": {"electrons_per_atom": 0.7, "centre_eV": -3.41, "lower_mark_eV": -5.4, "upper_mark_eV": -1.6}, "O 2p": {"electrons_per_atom": 5.0, "centre_eV": -2.41, "lower_mark_eV": -5.3, "upper_mark_eV": -0.5}}, "shares_within_0.3_eV_of_the_valence_band_top_percent": {"O 2p": 85, "Co 3d": 11, "Ga 4p": 1, "the rest": 3}, "shares_within_0.3_eV_of_the_conduction_band_bottom_percent": {"Co 3d": 85, "O 2p": 12, "Ga 4p": 1, "Ga 4s": 1, "the rest": 1}, "shares_of_the_highest_filled_state_percent": {"O 2p": 81, "Co 3d": 15, "the rest": 4}, "shares_of_the_lowest_empty_state_percent": {"Co 3d": 84, "O 2p": 13, "Ga 4p": 1, "In 5s": 1, "the rest": 1}}, "structure": {"cell": {"a": 9.642, "b": 9.2, "c": 5.286, "beta": 100.14}, "sites": [["Co", "4e", 0, 0.2225, 0.25], ["In", "4e", 0, 0.5932, 0.25], ["Ga", "8f", 0.1867, 0.0895, 0.7958], ["O", "8f", 0.1072, 0.2377, 0.5863], ["O", "8f", 0.1171, 0.4059, 0.1358], ["O", "8f", 0.1358, 0.0814, 0.1183]], "relaxed_in": "r²SCAN+U (U = 2.3 eV on Co)", "starting_structure": "a calculated one from the Alexandria database"}, "ground_state": {"method": "r²SCAN+U", "program": "our DFT code", "energy_above_hull_meV_per_atom": 75, "magnetic_order": "antiferromagnetic", "kind_of_order_is_decided_in_this_method": false}, "notes_on_the_results": {"notes": ["The remaining notes are on the crystal's structure and ground state.", "The electrons with a U may settle in several states, and this is the lowest that a search found in this cell."]}, "run_times": {"this_property": ["Our DFT code, r²SCAN+U single point with density of states (40 atoms, 48 k-points, 441-point k-mesh for the density of states, spin-polarised): 2.9 min on 16 vCPUs (AMD EPYC)."]}}